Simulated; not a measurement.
{"formula": "TiVInC", "space_group": "P-3m1", "property": "plasma frequency and Fermi velocity", "method": {"name": "r²SCAN", "program": "The DFT code and BoltzTraP2 26.3.1", "known_error": "In our tests on 28 metals, its plasma frequencies missed the measured ones by 13% in the median and were mostly too high, most of all in the magnets Fe and FeSn, at 1.7 and 2.6 times the measured."}, "notes": ["BoltzTraP2 interpolated the bands from 2150 irreducible k-points. The sums over the Fermi surface are at 300 K, without spin–orbit coupling. The plasma frequency is Drude's, unscreened. All electrons are taken to have one mean free path λ, which isn't calculated. Correlations that make electrons heavier are left out.", "These are the figures of the magnetic order that is given, and can change much with that order."], "caution": "The crystal's structure or ground state is in some doubt; see the notes after the results.", "structure": {"cell": {"a": 3.08, "c": 13.773}, "sites": [["Ti", "2d", "1/3", "2/3", 0.0818], ["V", "2d", "1/3", "2/3", 0.4268], ["In", "2d", "1/3", "2/3", 0.742], ["C", "1a", 0, 0, 0], ["C", "1b", 0, 0, 0.5]], "relaxed_in": "r²SCAN", "starting_structure": "a calculated one, made by putting other elements into a structure from the Materials Project or the Crystallography Open Database and relaxing it with the learned potential PET-OMat"}, "values": {"plasma_frequency_eV": 2.59, "rms_fermi_velocity_1e5_m_per_s": 2.56, "resistivity_times_mean_free_path_1e-16_ohm_m2": 22.0, "lowest_plasma_frequency_eV": 1.62, "highest_plasma_frequency_eV": 2.96, "resistivity_times_mean_free_path_along_best_axis_1e-16_ohm_m2": 16.3, "resistivity_times_mean_free_path_along_worst_axis_1e-16_ohm_m2": 73.1}, "ground_state": {"method": "r²SCAN", "program": "dft", "energy_above_hull_meV_per_atom": 5, "magnetic_order": "antiferromagnetic", "kind_of_order_is_decided_in_this_method": false}, "notes_on_the_results": {"notes": ["The plasma frequency is 2.96 eV in the ab plane and 1.62 along c, with a root mean square of 2.59. On their own k-mesh, these sums have 0.56 states per eV and atom at the Fermi level.", "The resistivity times λ is 16.3 × 10⁻¹⁶ Ω m² in the ab plane and 73.1 along c, with a harmonic mean of 22.0.", "The remaining notes are on the crystal's structure and ground state.", "The magnetic order is undecided, since the lowest states are too close to rank with confidence. DFT often gives a metal weak moments that the real one lacks, so this one's may not be real."]}, "run_times": {"this_property": ["r²SCAN single point with band energies, 12 runs (16 atoms, 486 k-points, spin-polarised): from 21 s (bands at 48 k-points) to 81 s (bands at 654 k-points) on 16 vCPUs (AMD EPYC), summing to 10 min.", "BoltzTraP2, band interpolation and Boltzmann transport, 5 runs (16 atoms, 18 bands): from 4 s (48 irreducible k-points) to 38 s (2,150 irreducible k-points) on 4 vCPUs (AMD EPYC), summing to 61 s.", "Together these used 2.9 vCPU-hours."]}}